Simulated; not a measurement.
{"formula": "Na2ZnSiO4", "space_group": "Pc", "property": "quasiparticle band gap", "method": {"name": "G₀W₀ from r²SCAN with the DFT code's correction for the incomplete basis and the self-energy's off-diagonal terms, without phonons or spin–orbit coupling, but for the values that name the coupling", "program": "The DFT code, with the basis correction and the off-diagonal terms from", "known_error": "In our tests on 8 compounds of Zn, G₀W₀ from r²SCAN with the basis correction and the self-energy's diagonal alone missed 4 measured band gaps by 0.3 eV on average (by 11% in the median) and by 0.6 at worst, and was too wide in 3 and too narrow in 1. It lay from 0.13 eV below to 1.20 eV above the 4 measured optical gaps, which excitons can lower, and differed from them by 18% in the median. Spin–orbit coupling was included in those tests. This record also has the off-diagonal terms, which usually narrow the gaps of Zn's oxides. With them and with spin–orbit coupling, in 3 compounds of Zn, G₀W₀ from r²SCAN missed 3 measured band gaps by 0.2 eV on average (by 9% in the median) and by 0.3 at worst, and was too wide in 2 and too narrow in 1."}, "notes": ["For the gap with spin–orbit coupling, each band edge is moved as the coupling moves it in r²SCAN.", "Excitons absorb light below this gap: by some tens of meV in a covalent semiconductor, by up to several tenths of an eV in an oxide, and by 1 to 4 eV where molecular ions or separate groups, such as NO₂⁻ or VO₄³⁻, hold them.", "Coordinates of k are in the reciprocal axes of the conventional cell."], "values": {"band_gap_eV": 6.62, "gap_type": "indirect", "valence_top_at": "zone-boundary point k = (0, 0.5, 0)", "conduction_bottom_at": "Γ", "least_direct_gap_eV": 6.82, "least_direct_gap_at": "Γ", "numerical_error_eV": 0.26, "quasiparticle_weight_at_valence_top": 0.79, "quasiparticle_weight_at_conduction_bottom": 0.86, "gap_between_the_same_states_in_r²SCAN_eV": 3.88, "gap_between_the_same_states_with_bare_exchange_eV": 13.7, "band_gap_with_spin_orbit_eV": 6.62, "least_direct_gap_with_spin_orbit_eV": 6.81}, "structure": {"cell": {"a": 5.234, "b": 5.447, "c": 8.751, "beta": 126.93}, "sites": [["Na", "2a", 0, 0.1836, 0], ["Na", "2a", 0.2597, 0.3223, 0.7552], ["Zn", "2a", 0.496, 0.188, 0.5058], ["Si", "2a", 0.7392, 0.3128, 0.2532], ["O", "2a", 0.0711, 0.2092, 0.4471], ["O", "2a", 0.4563, 0.2896, 0.28], ["O", "2a", 0.6291, 0.1584, 0.0613], ["O", "2a", 0.7904, 0.3976, 0.7258]], "relaxed_in": "r²SCAN", "starting_structure": "a measured one from the Crystallography Open Database"}, "ground_state": {"method": "r²SCAN", "program": "dft", "energy_above_hull_meV_per_atom": 0, "band_gap_eV": 3.88, "magnetic_order": "none"}, "notes_on_the_results": {"notes": ["On 32 k-points, with the screening and the empty bands cut off at 100 eV, G₀W₀'s gap is an unconverged 6.03 eV between the two states that form the edges with the basis correction, but before the bands mix. Extrapolating the mesh, from 16 and 32 points, changes that by −0.01 eV. The DFT code's own correction for the incomplete basis, taken from two further runs on that finer mesh, one without it and one with it and with the program's own choice of bands and screening cutoff, changes it by +0.65 eV. The self-energy's off-diagonal terms, which let the bands mix, are from one more run on that mesh, and change the gap by −0.06 eV. The numerical error is about ±0.26 eV, mostly from the basis. The basis's share of that error isn't measured for this crystal, but is taken as 40% of the correction, and at least 0.25 eV. That of the mixing isn't estimated, and is left out.", "Where r²SCAN mixes Zn's filled 3d levels into the valence top, the off-diagonal terms can undo part of that and raise the top, though no second code has checked by how much.", "The weights Z, the gaps between the same states and any remark on the bands' order are for the states before they mix.", "The compact d levels of Zn converge very slowly with the basis in GW, so where they form a band edge, the gap rests on the DFT code's correction for that basis, and may be off by a few tenths of an eV. Its accuracy isn't established for Zn, where the error may be larger.", "Spin–orbit coupling changes r²SCAN's gap by under 0.02 eV.", "The quasiparticle equation is linearised, but for the off-diagonal terms' effect, which is the difference between its roots with and without them. The weights Z are from the runs without the basis correction.", "The DFT code gives the quasiparticle levels and their correction for the basis, and our own scripts extrapolate them in k-points and interpolate them onto a denser mesh of k-points."]}, "run_times": {"this_property": ["G₀W₀@r²SCAN quasiparticle energies with their ground state (16 atoms, 16 k-points, 511 bands, 100 eV screening cutoff): 48 s on 4 vCPUs (Intel Xeon).", "G₀W₀@r²SCAN quasiparticle energies with their ground state (16 atoms, 32 k-points, 511 bands, 100 eV screening cutoff): 24 s on 16 vCPUs (AMD EPYC).", "r²SCAN single point with band energies, 2 runs (16 atoms, 54 k-points): 12 s (bands at 6 k-points) and 14 s (bands at 1 k-point) on 4 vCPUs (Intel Xeon).", "G₀W₀@r²SCAN quasiparticle energies without the basis correction, with their ground state (16 atoms, 32 k-points, 511 bands, 100 eV screening cutoff): 5.8 min on 4 vCPUs (Intel Xeon).", "G₀W₀@r²SCAN quasiparticle energies with the basis correction, with their ground state (16 atoms, 32 k-points, 328 bands, 101 eV screening cutoff): 5.4 min on 4 vCPUs (Intel Xeon).", "G₀W₀@r²SCAN quasiparticle energies with the basis correction and off-diagonal terms, with their ground state (16 atoms, 32 k-points, 328 bands, 101 eV screening cutoff): 2.8 min on 4 vCPUs (Intel Xeon).", "r²SCAN+SOC single point with band energies (16 atoms, 54 k-points, with a search for the band edges over many further k-points): 16 s on 16 vCPUs (AMD EPYC).", "Together these used 71 vCPU-minutes."]}}